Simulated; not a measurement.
{"formula": "KCa(CO3)F", "space_group": "P-6m2", "property": "spin–orbit splittings at the band edges", "method": {"name": "r²SCAN with spin–orbit coupling", "program": "dft", "known_error": "In our tests on 11 semiconductors with no atom heavier than tellurium, r²SCAN's split-off energies were typically 5% under the measured ones (in Carrier and Wei, arXiv:cond-mat/0403409), while its gaps are usually too narrow, and its spin splittings have had only one test against measurement (Sakano et al., arXiv:1205.3005)."}, "notes": ["The bands, and so the gap, were made self-consistent with spin–orbit coupling, with no atom moved.", "The remaining notes are on the crystal's structure and ground state.", "The gap in r²SCAN is typically 20 to 30% too narrow, by our tests."], "structure": {"cell": {"a": 5.079, "c": 4.457}, "sites": [["K", "1a", 0, 0, 0], ["Ca", "1d", "1/3", "2/3", 0.5], ["C", "1f", "2/3", "1/3", 0.5], ["O", "3k", 0.8127, 0.1873, 0.5], ["F", "1c", "1/3", "2/3", 0]], "relaxed_in": "r²SCAN", "starting_structure": "a measured one from the Crystallography Open Database"}, "values": {"r²SCAN_gap_without_the_coupling_eV": 4.97, "r²SCAN_gap_with_the_coupling_eV": 4.97, "valence_top_at": "A", "conduction_bottom_at": "Γ", "valence_spin_splitting_meV": 0, "valence_spin_splitting_coefficient_α_eV_Å": "under 0.05", "conduction_spin_splitting_meV": 0, "conduction_spin_splitting_coefficient_α_eV_Å": "under 0.05"}, "ground_state": {"method": "r²SCAN", "program": "dft", "energy_above_hull_meV_per_atom": 0, "magnetic_order": "none"}, "notes_on_the_results": {"notes": ["Without the coupling, neither edge is a threefold level that lies clear of the other bands, so no split-off energy is given.", "Spins at the valence edge: the band's two branches lie within 1 meV of each other. Near A they have no splitting that is linear in k, or one with a coefficient under 0.05 eV Å.", "Spins at the conduction edge: the band's two branches lie within 1 meV of each other. Near Γ they have no splitting that is linear in k, or one with a coefficient under 0.05 eV Å."]}, "run_times": {"this_property": ["r²SCAN+SOC single point with band energies (7 atoms, 5×5×5 k-mesh, with a search for the band edges over many further k-points): 9 s on 16 vCPUs (AMD EPYC)."]}}